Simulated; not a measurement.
{"formula": "Zr3Ni2Cu4", "space_group": "P-62m", "property": "electric field gradients and quadrupole couplings", "method": {"name": "r²SCAN", "program": "our DFT code", "known_error": "In our tests on 74 crystals, 83 quadrupole couplings of various elements lay typically 10% from the measured ones, and within 25% four times in five, though small ones can be far off."}, "notes": ["The gradients are for atoms at rest. Vzz is the tensor's principal value of largest size. A coupling is the size of eQVzz/h, for the isotope's tabulated quadrupole moment Q (Stone, IAEA, INDC(NDS)-0833, 2021). A site's number counts its element's sites in the structure's order.", "The gradient at Ni is less sure than the known error says. In our repeats of gradients over 0.3 × 10²¹ V/m² that passed our other checks, our DFT code's and VASP's sizes differed by over a quarter at 17 of 48 sites of Ni and 12 of 44 of Ir, against 4% of all others."], "caution": "Some of these results are doubtful; see the notes after them.", "values": {"sites": {"Zr": {"Vzz_1e21_V_per_m2": -3.39, "asymmetry": 0.23, "isotope": "91Zr", "quadrupole_coupling_size_MHz": 14.4, "highest_NQR_line_MHz": 4.28}, "Ni": {"Vzz_1e21_V_per_m2": 6.1, "asymmetry": 0.0, "isotope": "61Ni", "quadrupole_coupling_size_MHz": 23.9, "highest_NQR_line_MHz": 12.0}, "Cu1": {"Vzz_1e21_V_per_m2": -1.39, "asymmetry": 0.0, "Vzz_axis": "along c", "isotope": "63Cu", "quadrupole_coupling_size_MHz": 7.41, "highest_NQR_line_MHz": 3.7}, "Cu2": {"Vzz_1e21_V_per_m2": -1.81, "asymmetry": 0.76, "Vzz_axis": "at right angles to c", "isotope": "63Cu", "quadrupole_coupling_size_MHz": 9.65, "highest_NQR_line_MHz": 5.27}}}, "structure": {"cell": {"a": 6.795, "c": 3.36}, "sites": [["Zr", "3f", 0.4096, 0, 0], ["Ni", "2d", "1/3", "2/3", 0.5], ["Cu", "1a", 0, 0, 0], ["Cu", "3g", 0.7414, 0, 0.5]], "relaxed_in": "r²SCAN", "starting_structure": "a guess, made by putting other elements into another crystal's structure, and relaxing or resizing it with learned potentials"}, "ground_state": {"method": "r²SCAN", "program": "our DFT code", "energy_above_hull_meV_per_atom": 6, "magnetic_order": "none"}, "notes_on_the_results": {"notes": ["At Cu1, a coarser mesh of k-points changes the gradient by 6%.", "By Löwdin's projections, Cu1's d orbitals hold 9.75 electrons, and dxy + dx²−y² − (dxz + dyz)/2 − dz² is −0.04, with z along the axis of Vzz; Cu2's d orbitals hold 9.70 electrons, and dxy + dx²−y² − (dxz + dyz)/2 − dz² is 0.00, with z along the axis of Vzz. These counts move charge from anions to cations, so they compare only between sites with like neighbours, and to about 0.03 electron. A positive imbalance makes Vzz more positive, but uneven p orbitals, which aren't counted, often outweigh it.", "At Zr and Ni, a coarser mesh of k-points may change the gradient by up to a quarter, or by 0.04 × 10²¹ V/m² where it is small."]}, "run_times": {"this_property": ["Our DFT code, r²SCAN single point with electric field gradients (9 atoms, 3,456 k-points): 43 s on 16 vCPUs (AMD EPYC).", "Our DFT code, r²SCAN single point with electric field gradients (9 atoms, 1,900 k-points): 85 s on 4 vCPUs (AMD EPYC).", "Our DFT code, r²SCAN single point (9 atoms, 960 k-points): 54 s on 4 vCPUs (AMD EPYC).", "Together these used 21 vCPU-minutes."]}}